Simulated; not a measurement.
{"material": "Pm-3m NiAl(111) on C2/c Ta₆S(001)", "family": "joints between two conductors", "design": {"substrate": "Ta6S", "film": "NiAl", "fit": 1}, "method": "One abrupt interface between two stoichiometric slabs in vacuum, at 0 K, with the film strained to the substrate. Indices are on the axes of each space group's standard setting. Each crystal was relaxed beforehand in r²SCAN+rVV10 in VASP. The learned potential PET-MAD ranked its faces and endings, and with D3 chose the arrangement, and but for magnetic metals and some other magnets set the film's thinning and inner displacements and each slab's far face, which DFT holds as they are. r²SCAN+rVV10 in our DFT code (PAW, 480 eV, dipole correction) relaxed up to 6 Å on each side of the interface, and the same atoms of each slab alone, for up to three pairs of endings. The values are those of the pair with the highest work of separation less the cost of its two cuts, which is the potential's less what the bare slabs gain in DFT.", "check_against_measurements": {"summary": "The works were compared with published values for 30 pairs. The 6 pairs of solid elements, whose values rest on estimated surface energies, were 0.27 J/m² off (root mean square), but the 24 of a metal on a carbide, nitride or boride, mostly measured as liquid drops and then raised by 28% (the median by which the solid metals' calculated surface energies exceed their liquids' measured surface tensions), were 1.3 J/m² too high on average, and their differences hardly beat predicting none (1.15 against 1.26 J/m²). The work functions of 41 faces, nearly all of elements, were 0.31 eV off, and 0.11 eV too low on average. Works between other compounds, and the distance, are unchecked. About a fifth of the library was added after this comparison: most of its magnets, ordered alloys and semimetals, every crystal of over 24 atoms, and those with Pr, Nd or a noble gas.", "properties": {"work of separation": {"bar": "missed, with an error in a change of 1.18 J/m², against a bar of 0.45 and 1.44 for predicting no change", "least_change_taken_as_resolved": "1.45 J/m²"}, "contact potential": {"bar": "missed, with an error in a change of 0.41 eV, against a bar of 0.30 and 0.82 for predicting no change", "least_change_taken_as_resolved": "0.45 eV"}}}, "warnings": ["Only those faces of Ta₆S that have small cells were tried, so it may have one of lower energy.", "Nothing tests how far the two crystals would react in time, or whether this interface could be grown. Other faces, endings or oxygen contents can give very different values."], "caution": "Some of these results are doubtful; see the notes after them.", "substrate": {"formula": "Ta6S", "space_group": "C2/c", "lattice_lengths_A": [14.161, 5.256, 14.791], "face": "(001)", "cells_in_the_ending": 1, "outer_planes_before_relaxing": "Ta, Ta₂ at 1.0 Å, Ta₂ at 1.9 Å, Ta₂ at 2.8 Å (the cut goes through a plane of Ta₂, and leaves it partly filled, with Ta)", "on_the_relaxed_bare_face": "each element's outermost atom lies at a depth of 0.0 Å for Ta and 4.4 Å for S", "bare_work_function_eV": 3.7}, "film": {"formula": "NiAl", "space_group": "Pm-3m", "lattice_lengths_A": [2.857, 2.857, 2.857], "face": "(111)", "cells_in_the_ending": 1, "outer_planes_before_relaxing": "Ni, Al at 0.8 Å, Ni at 1.6 Å, Al at 2.5 Å", "on_the_relaxed_bare_face": "each element's outermost atom lies at a depth of 0.0 Å for Ni and 0.5 Å for Al", "note": "The lattice lengths are the unstrained crystal's, and the bare levels the strained film's.", "bare_work_function_eV": 4.45}, "fit": "8 cells of NiAl(111) on 3 of Ta₆S(001), with [12-3] along [1-30], in 111.7 Å² and 196 atoms; the film is strained by +1.2% and −2.4% in the plane and +0.5% along its normal", "values": {"work_of_separation_J_per_m2": 4.68, "shortest_distance_across_A": 2.41, "contact_potential_eV": 0.75}, "standard_errors": {}, "definitions": {"work_of_separation_J_per_m2": "The energy to part the interface into two relaxed slabs, with the film still strained.", "shortest_distance_across_A": "The shortest distance between an atom of the substrate and one of the film.", "contact_potential_eV": "The film's work function less the substrate's, on the bare faces that join."}, "search": ["the learned potential PET-MAD, with D3's dispersion, relaxed 64 placings of 4 pairs of endings, and has a work of separation of 4.95 J/m² for this one", "Ta₆S ends, before relaxing and in one cell of its face, in Ta, Ta₂ at 1.0 Å, Ta₂ at 1.9 Å, Ta₂ at 2.8 Å (the cut goes through a plane of Ta₂, and leaves it partly filled, with Ta)", "NiAl ends, before relaxing and in one cell of its face, in Ni, Al at 0.8 Å, Ni at 1.6 Å, Al at 2.5 Å"], "other_endings": ["in the same DFT with NiAl ending in Al, Ni at 0.8 Å, Al at 1.6 Å, Ni at 2.5 Å, which ranks 0.34 J/m² behind: contact potential +0.62 eV and work of separation 4.34 J/m², with a bare work function of 4.32 eV for NiAl and Ni–Ta nearest across (its joined cell's furthest atom, of Al, moved 2.21 Å; less sure, for a rearranged joined cell and the start of a reaction or of mixing)"], "bonding": "shortest distance across 2.41 Å (Ni–Ta, the film's atom first); contacts within 1.17 times their covalent radii and 0.7 Å of both atoms' shortest: Ni–Ta 33.1 per nm² at 2.41–3.19 Å, Al–Ta 17.9 per nm² at 2.53–3.17 Å", "structure": {"cell_A": [[7.885, 7.08, 0.0], [-7.885, 7.08, 0.0], [0.0, 0.0, 38.4]], "symbols": "Ta Ta S S Ta Ta Ta Ta Ta Ta Ta Ta Ta Ta Ta Ta S S Ta Ta Ta Ta Ta Ta Ta Ta Ta Ta Ta Ta S S Ta Ta Ta Ta Ta Ta Ta Ta Ta Ta Ta Ta S S Ta Ta Ta Ta Ta Ta Ta Ta Ta Ta Ta Ta S S Ta Ta Ta Ta Ta Ta Ta Ta Ta Ta Ta Ta S S Ta Ta Ta Ta Ta Ta Ta Ta Ta Ta Al Ni Al Ni Al Ni Al Ni Al Ni Al Ni Al Ni Al Ni Al Ni Al Ni Al Ni Al Ni Al Ni Al Ni Al Ni Al Ni Al Ni Al Ni Al Ni Al Ni Al Ni Al Ni Al Ni Al Ni Al Ni Al Ni Al Ni Al Ni Al Ni Al Ni Al Ni Al Ni Al Ni Al Ni Al Ni Al Ni Al Ni Al Ni Al Ni Al Ni Al Ni Al Ni Al Ni Al Ni Al Ni Al Ni Al Ni Al Ni Al Ni Al Ni Al Ni Al Ni Al Ni Al Ni Al Ni Al Ni", "substrate_atoms": 84, "positions_from_the_learned_potential_A": [[1.98, 7.3, 7.29], [-0.35, 8.66, 8.11], [0.27, 12.2, 7.53], [2.25, 9.27, 8.54], [-4.47, 5.46, 8.95], [-7.04, 6.88, 9.5], [0.76, 10.92, 9.58], [0.85, 7.92, 10.51], [3.55, 9.95, 10.58], [-5.75, 5.35, 11.51], [-0.49, 12.5, 11.54], [-1.68, 7.91, 12.37], [0.78, 9.98, 12.49], [-4.48, 6.97, 13.41], [3.49, 10.92, 13.53], [0.83, 12.64, 14.16], [2.18, 8.84, 14.2], [-4.84, 5.49, 15.3], [-0.81, 8.77, 15.34], [1.8, 10.45, 15.99], [1.96, 7.34, 16.12], [-0.76, 11.3, 17.07], [-6.23, 6.35, 17.16], [0.6, 8.75, 18.07], [3.29, 8.99, 17.96], [1.8, 11.32, 18.87], [-4.06, 6.46, 19.05], [-0.78, 10.21, 19.91], [-3.27, 7.3, 7.29], [-5.61, 8.66, 8.11], [2.9, 5.12, 7.53], [-3.01, 9.27, 8.54], [6.05, 5.46, 8.95], [3.47, 6.88, 9.5], [3.39, 3.84, 9.58], [-4.41, 7.92, 10.51], [-1.7, 9.95, 10.58], [4.76, 5.35, 11.51], [2.14, 5.42, 11.54], [-6.94, 7.91, 12.37], [-4.48, 9.98, 12.49], [6.03, 6.97, 13.41], [-1.77, 10.92, 13.53], [3.46, 5.56, 14.16], [-3.08, 8.83, 14.19], [5.82, 5.42, 15.29], [1.8, 1.67, 15.32], [-3.41, 10.45, 15.99], [-3.47, 7.36, 16.12], [1.99, 4.38, 16.97], [4.52, 6.38, 17.1], [-4.86, 8.96, 17.97], [-2.18, 8.81, 18.1], [4.5, 4.27, 18.84], [-0.79, 13.41, 18.94], [1.61, 3.78, 19.63], [7.24, 7.3, 7.29], [4.91, 8.66, 8.11], [-2.36, 5.12, 7.53], [-0.38, 2.19, 8.54], [0.79, 5.46, 8.95], [-1.78, 6.88, 9.5], [-1.87, 3.84, 9.58], [6.1, 7.92, 10.51], [0.92, 2.87, 10.58], [-0.49, 5.35, 11.51], [-3.12, 5.42, 11.54], [3.58, 7.91, 12.37], [-1.85, 2.9, 12.49], [0.77, 6.97, 13.41], [0.86, 3.84, 13.53], [-1.8, 5.56, 14.16], [-0.47, 1.76, 14.18], [0.59, 5.46, 15.27], [4.5, 8.78, 15.3], [-0.81, 3.43, 15.91], [7.15, 7.34, 16.1], [-3.4, 4.38, 16.95], [-0.91, 6.51, 16.86], [-2.05, 1.84, 17.99], [0.47, 1.89, 18.01], [-0.8, 4.61, 18.66], [2.55, 6.49, 19.08], [-3.18, 3.75, 19.64], [-0.78, 4.58, 31.11], [1.19, 5.77, 30.28], [1.19, 3.42, 29.59], [-0.78, 4.61, 28.66], [1.19, 5.82, 27.86], [1.19, 3.48, 27.04], [-0.78, 4.68, 26.2], [1.21, 5.88, 25.44], [1.22, 3.52, 24.61], [-0.78, 4.71, 23.83], [1.22, 5.89, 23.07], [1.24, 3.56, 22.21], [-0.78, 4.56, 21.4], [0.97, 5.87, 20.8], [-6.7, 8.12, 31.11], [-4.72, 9.31, 30.28], [-4.72, 6.96, 29.59], [-6.69, 8.15, 28.66], [-4.72, 9.36, 27.86], [-4.72, 7.02, 27.04], [1.19, 1.14, 26.2], [-4.69, 9.42, 25.36], [-4.73, 7.1, 24.53], [1.23, 1.26, 23.66], [-4.62, 9.49, 22.84], [-4.58, 7.21, 21.95], [1.39, 1.33, 20.93], [-4.22, 9.5, 20.39], [-4.72, 4.58, 31.11], [-2.75, 5.77, 30.28], [-2.75, 3.42, 29.59], [-4.72, 4.61, 28.66], [-2.75, 5.82, 27.86], [-2.75, 3.48, 27.04], [-4.72, 4.68, 26.2], [-2.77, 5.88, 25.44], [-2.77, 3.52, 24.61], [-4.78, 4.72, 23.78], [-2.79, 5.89, 23.08], [-2.79, 3.56, 22.21], [-4.8, 4.86, 21.37], [-2.54, 5.85, 20.82], [5.13, 8.12, 31.11], [-0.78, 2.23, 30.28], [7.1, 6.96, 29.59], [5.13, 8.15, 28.66], [-0.78, 2.28, 27.86], [7.11, 7.02, 27.04], [5.14, 8.22, 26.2], [-0.78, 2.35, 25.4], [7.11, 7.13, 24.48], [5.1, 8.34, 23.66], [-0.78, 2.41, 22.93], [7.11, 7.38, 21.89], [4.92, 8.39, 20.93], [-0.8, 2.4, 20.35], [-0.78, 11.66, 31.11], [1.19, 12.85, 30.28], [1.19, 10.5, 29.59], [-0.78, 11.69, 28.66], [1.19, 12.9, 27.86], [1.19, 10.56, 27.04], [-0.78, 11.76, 26.2], [1.18, 12.99, 25.35], [1.16, 10.62, 24.53], [-0.77, 11.83, 23.77], [-6.66, 6.06, 22.88], [1.08, 10.76, 21.99], [-0.77, 12.23, 21.45], [-6.63, 6.14, 20.43], [1.19, 8.12, 31.11], [3.16, 9.31, 30.28], [3.16, 6.96, 29.59], [1.19, 8.15, 28.66], [3.17, 9.36, 27.86], [3.16, 7.02, 27.04], [1.19, 8.22, 26.2], [3.13, 9.42, 25.36], [3.17, 7.1, 24.53], [1.16, 8.26, 23.71], [3.07, 9.49, 22.84], [3.02, 7.21, 21.96], [0.88, 8.24, 21.1], [2.65, 9.47, 20.39], [3.16, 4.58, 31.11], [5.13, 5.77, 30.28], [-2.75, 10.5, 29.59], [3.16, 4.61, 28.66], [5.14, 5.82, 27.86], [-2.75, 10.56, 27.04], [3.16, 4.68, 26.2], [5.15, 5.91, 25.35], [-2.72, 10.62, 24.54], [3.22, 4.72, 23.78], [5.11, 6.06, 22.89], [-2.63, 10.77, 22.0], [3.24, 4.86, 21.37], [5.09, 6.12, 20.46], [-2.75, 8.12, 31.11], [-0.78, 9.31, 30.28], [-0.78, 6.96, 29.59], [-2.75, 8.15, 28.66], [-0.78, 9.36, 27.86], [-0.78, 7.02, 27.04], [-2.75, 8.22, 26.2], [-0.78, 9.43, 25.38], [-0.78, 7.07, 24.64], [-2.72, 8.26, 23.71], [-0.78, 9.48, 22.88], [-0.78, 7.0, 22.29], [-2.45, 8.24, 21.1], [-0.8, 7.14, 19.61]], "relaxed_positions_A": [[1.98, 7.3, 7.29], [-0.35, 8.66, 8.11], [0.27, 12.2, 7.53], [2.25, 9.27, 8.54], [-4.47, 5.46, 8.95], [-7.04, 6.88, 9.5], [0.76, 10.92, 9.58], [0.85, 7.92, 10.51], [3.55, 9.95, 10.58], [-5.75, 5.35, 11.51], [-0.49, 12.5, 11.54], [-1.68, 7.91, 12.37], [0.78, 9.98, 12.49], [-4.48, 6.97, 13.41], [3.49, 10.92, 13.53], [0.83, 12.64, 14.16], [2.17, 8.85, 14.2], [-4.87, 5.49, 15.34], [-0.81, 8.78, 15.39], [1.78, 10.45, 16.02], [1.97, 7.34, 16.13], [-0.76, 11.33, 17.16], [-6.27, 6.33, 17.2], [0.59, 8.74, 18.11], [3.28, 8.98, 17.98], [1.85, 11.29, 18.92], [-4.09, 6.45, 19.11], [-0.79, 10.25, 19.96], [-3.27, 7.3, 7.29], [-5.61, 8.66, 8.11], [2.9, 5.12, 7.53], [-3.01, 9.27, 8.54], [6.05, 5.46, 8.95], [3.47, 6.88, 9.5], [3.39, 3.84, 9.58], [-4.41, 7.92, 10.51], [-1.7, 9.95, 10.58], [4.76, 5.35, 11.51], [2.14, 5.42, 11.54], [-6.94, 7.91, 12.37], [-4.48, 9.98, 12.49], [6.03, 6.97, 13.41], [-1.77, 10.92, 13.53], [3.46, 5.56, 14.16], [-3.07, 8.82, 14.19], [5.84, 5.4, 15.32], [1.79, 1.64, 15.33], [-3.42, 10.43, 16.01], [-3.48, 7.35, 16.14], [2.0, 4.38, 17.01], [4.49, 6.34, 17.1], [-4.87, 8.94, 17.97], [-2.18, 8.78, 18.13], [4.47, 4.25, 18.88], [-0.82, 13.52, 19.03], [1.61, 3.73, 19.69], [7.24, 7.3, 7.29], [4.91, 8.66, 8.11], [-2.36, 5.12, 7.53], [-0.38, 2.19, 8.54], [0.79, 5.46, 8.95], [-1.78, 6.88, 9.5], [-1.87, 3.84, 9.58], [6.1, 7.92, 10.51], [0.92, 2.87, 10.58], [-0.49, 5.35, 11.51], [-3.12, 5.42, 11.54], [3.58, 7.91, 12.37], [-1.85, 2.9, 12.49], [0.77, 6.97, 13.41], [0.86, 3.84, 13.53], [-1.8, 5.56, 14.16], [-0.48, 1.77, 14.2], [0.62, 5.43, 15.29], [4.49, 8.79, 15.32], [-0.82, 3.44, 15.92], [7.15, 7.34, 16.13], [-3.43, 4.41, 17.01], [-0.9, 6.5, 16.85], [-2.06, 1.89, 17.96], [0.46, 1.93, 18.02], [-0.79, 4.66, 18.7], [2.57, 6.48, 19.14], [-3.15, 3.71, 19.7], [-0.78, 4.56, 31.2], [1.19, 5.75, 30.37], [1.19, 3.4, 29.68], [-0.78, 4.59, 28.75], [1.2, 5.8, 27.95], [1.2, 3.46, 27.13], [-0.78, 4.66, 26.29], [1.21, 5.85, 25.5], [1.23, 3.49, 24.69], [-0.78, 4.67, 23.9], [1.23, 5.85, 23.12], [1.24, 3.52, 22.26], [-0.77, 4.51, 21.44], [0.97, 5.85, 20.83], [-6.69, 8.1, 31.2], [-4.72, 9.29, 30.37], [-4.72, 6.94, 29.68], [-6.69, 8.13, 28.75], [-4.72, 9.34, 27.95], [-4.72, 7.0, 27.13], [1.2, 1.12, 26.29], [-4.68, 9.38, 25.4], [-4.72, 7.07, 24.6], [1.23, 1.22, 23.7], [-4.62, 9.44, 22.87], [-4.58, 7.17, 21.97], [1.4, 1.25, 20.92], [-4.2, 9.44, 20.4], [-4.72, 4.56, 31.2], [-2.75, 5.75, 30.37], [-2.75, 3.4, 29.68], [-4.72, 4.59, 28.75], [-2.74, 5.8, 27.95], [-2.75, 3.46, 27.13], [-4.72, 4.66, 26.29], [-2.77, 5.85, 25.51], [-2.78, 3.49, 24.69], [-4.77, 4.66, 23.85], [-2.79, 5.85, 23.12], [-2.78, 3.51, 22.26], [-4.79, 4.81, 21.43], [-2.53, 5.84, 20.84], [5.13, 8.1, 31.2], [-0.78, 2.21, 30.37], [7.11, 6.94, 29.68], [5.14, 8.13, 28.75], [-0.77, 2.26, 27.95], [7.11, 7.0, 27.13], [5.14, 8.2, 26.29], [-0.78, 2.34, 25.45], [7.11, 7.1, 24.55], [5.1, 8.3, 23.71], [-0.77, 2.37, 22.98], [7.11, 7.37, 21.9], [4.92, 8.31, 20.92], [-0.81, 2.31, 20.31], [-0.78, 11.64, 31.2], [1.19, 12.83, 30.37], [1.19, 10.48, 29.68], [-0.78, 11.67, 28.75], [1.2, 12.88, 27.95], [1.2, 10.54, 27.13], [-0.78, 11.74, 26.29], [1.18, 12.96, 25.42], [1.18, 10.58, 24.61], [-0.77, 11.76, 23.88], [-6.65, 6.02, 22.96], [1.09, 10.73, 22.06], [-0.77, 12.2, 21.57], [-6.68, 6.03, 20.5], [1.19, 8.1, 31.2], [3.17, 9.29, 30.37], [3.17, 6.94, 29.68], [1.19, 8.13, 28.75], [3.17, 9.34, 27.95], [3.17, 7.0, 27.13], [1.2, 8.2, 26.29], [3.13, 9.39, 25.41], [3.17, 7.07, 24.61], [1.16, 8.21, 23.78], [3.07, 9.44, 22.88], [3.03, 7.17, 22.0], [0.87, 8.22, 21.16], [2.67, 9.42, 20.43], [3.16, 4.56, 31.2], [5.14, 5.75, 30.37], [-2.75, 10.48, 29.68], [3.17, 4.59, 28.75], [5.14, 5.8, 27.95], [-2.75, 10.54, 27.13], [3.17, 4.66, 26.29], [5.16, 5.88, 25.43], [-2.72, 10.58, 24.62], [3.22, 4.66, 23.86], [5.11, 6.01, 22.98], [-2.64, 10.73, 22.09], [3.23, 4.81, 21.44], [5.12, 6.01, 20.55], [-2.75, 8.1, 31.2], [-0.78, 9.29, 30.37], [-0.78, 6.94, 29.68], [-2.75, 8.13, 28.75], [-0.77, 9.34, 27.95], [-0.78, 7.0, 27.13], [-2.75, 8.2, 26.29], [-0.77, 9.4, 25.44], [-0.78, 7.05, 24.72], [-2.72, 8.22, 23.78], [-0.77, 9.45, 22.94], [-0.78, 6.94, 22.36], [-2.43, 8.22, 21.17], [-0.79, 7.16, 19.65]], "largest_force_eV_per_A": 0.037}, "notes_on_the_results": {"warnings": ["The joined cell has rearranged, moving an atom of Ni in NiAl by 2.4 Å, and another search could end elsewhere.", "The crystals have begun to react or mix, and the values include that. These atoms have lost at least half of their shortest bonds to their own crystal, and are bonded to the other: 1 Ni of NiAl (from Al to Ta)."]}, "run_times": ["structure search with the learned potential PET-MAD and D3 (196 atoms): 576 s on 16 vCPUs (Intel Xeon).", "r²SCAN+rVV10 relaxation of a slab in our DFT code, 5 runs (84 to 196 atoms): 159 to 1,168 s each on 16 vCPUs (Intel Xeon).", "r²SCAN+rVV10 single point of a slab in our DFT code, 2 runs (196 atoms): 410 to 466 s each on 60 vCPUs (Intel Xeon).", "r²SCAN+rVV10 single point of a slab in our DFT code, 3 runs (84 to 112 atoms): 217 to 367 s each on 16 vCPUs (Intel Xeon)."]}